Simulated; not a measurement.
{"formula": "Mn3Fe3Ge2", "space_group": "P-6m2", "property": "electric field gradients and quadrupole couplings", "method": {"name": "r²SCAN", "program": "dft", "known_error": "In our tests on 74 crystals, none a known magnet or with a U, 83 quadrupole couplings lay typically 10% from the measured ones, but small ones can be far off, and in four salts with nearly degenerate d orbitals Fe's Mössbauer splittings were mostly 1.6 to 3 times too large."}, "notes": ["The gradients are for atoms at rest. Vzz is the tensor's principal value of largest size. A coupling is the size of eQVzz/h, for the isotope's tabulated quadrupole moment Q (Stone, IAEA, INDC(NDS)-0833, 2021). A site's number counts its element's sites in the structure's order.", "The remaining notes are on the crystal's structure and ground state.", "r²SCAN puts the magnetic metals Cr, Fe and Co too low in energy beside many of their compounds, so one that has been made can seem unstable, most of all where that element is among its competing phases.", "A non-collinear magnetic order, of which none was calculated, may be lower.", "r²SCAN can give a metal moments that are too large, or that the real one lacks, and can choose the wrong order.", "r²SCAN's large moments on Mn made several metals' volumes over 5% too large in our tests."], "caution": "Some of these results are doubtful; see the notes after them.", "values": {"sites": {"Mn": {"Vzz_1e21_V_per_m2": 3.8, "asymmetry": 0.33, "isotope": "55Mn", "quadrupole_coupling_size_MHz": 30.3, "highest_NQR_line_MHz": 8.91}, "Fe": {"Vzz_1e21_V_per_m2": -3.67, "asymmetry": 0.18}, "Ge1": {"Vzz_1e21_V_per_m2": 2.49, "asymmetry": 0.16, "isotope": "73Ge", "quadrupole_coupling_size_MHz": 11.8, "highest_NQR_line_MHz": 1.96}, "Ge2": {"Vzz_1e21_V_per_m2": -1.53, "asymmetry": 0.25, "isotope": "73Ge", "quadrupole_coupling_size_MHz": 7.24, "highest_NQR_line_MHz": 1.2}}}, "structure": {"cell": {"a": 5.259, "c": 4.348}, "sites": [["Mn", "3j", 0.5005, 0.4995, 0], ["Fe", "3k", 0.8279, 0.1721, 0.5], ["Ge", "1a", 0, 0, 0], ["Ge", "1d", "1/3", "2/3", 0.5]], "relaxed_in": "r²SCAN", "starting_structure": "a calculated one from the Alexandria database"}, "ground_state": {"method": "r²SCAN", "program": "dft", "energy_above_hull_meV_per_atom": 96, "magnetic_order": "ferrimagnetic"}, "notes_on_the_results": {"notes": ["By Löwdin's projections, Mn's d orbitals hold 5.79 electrons, and dxy + dx²−y² − (dxz + dyz)/2 − dz² is +0.18, with z along the axis of Vzz. These counts move charge from anions to cations, so they compare only between sites with like neighbours, and to about 0.03 electron. A positive imbalance makes Vzz more positive, but uneven p orbitals, which aren't counted, often outweigh it.", "At Fe, Ge1 and Ge2, a coarser mesh of k-points may change the gradient by up to a quarter, or by 0.04 × 10²¹ V/m² where it is small.", "The gradients are those of the magnetic state, whose order, uneven filling of the orbitals or slight distortion can give a site a gradient or an asymmetry that the structure's symmetry forbids. Where it makes a site's atoms differ, the largest is given. Vzz runs from +1.52 to +3.80 at Mn and from −3.67 to +2.89 at Fe. An NQR line leaves out the hyperfine field of that order, which would split it.", "The remaining notes are on the crystal's structure and ground state.", "In its magnetic order, a distortion shifts atoms by up to 0.03 Å, which is averaged out in the structure that is given."]}, "run_times": {"this_property": ["r²SCAN single point with electric field gradients, 2 runs (8 atoms, spin-polarised): 95 s (1,728 k-points) and 3.2 min (4,096 k-points) on 16 vCPUs (AMD EPYC).", "r²SCAN single point (8 atoms, 864 k-points, spin-polarised): 68 s on 16 vCPUs (AMD EPYC).", "Together these used 94 vCPU-minutes."]}}